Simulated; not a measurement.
{"formula": "Cs3Sr2UO6", "space_group": "C2/m", "property": "electric field gradients and quadrupole couplings", "method": {"name": "r²SCAN+U (U = 1 eV on uranium)", "program": "dft", "known_error": "In our tests on 74 crystals, none a known magnet or with a U, 83 quadrupole couplings lay typically 10% from the measured ones, but small ones can be far off, and in four salts with nearly degenerate d orbitals Fe's Mössbauer splittings were mostly 1.6 to 3 times too large."}, "notes": ["The gradients are for atoms at rest. Vzz is the tensor's principal value of largest size. A coupling is the size of eQVzz/h, for the isotope's tabulated quadrupole moment Q (Stone, IAEA, INDC(NDS)-0833, 2021). A site's number counts its element's sites in the structure's order.", "Spin–orbit coupling is left out, which can move the gradients at and beside U. In our tests it moved some heavy elements' by next to nothing, and Bi's in Bi₂Se₃ by over half.", "The gradients are those of the magnetic state, whose order, uneven filling of the orbitals or slight distortion can give a site a gradient or an asymmetry that the structure's symmetry forbids. Where it makes a site's atoms differ, the largest is given. An NQR line leaves out the hyperfine field of that order, which would split it.", "The remaining notes are on the crystal's structure and ground state.", "The ground state's moments on uranium are the spins alone, without the orbital moments that spin–orbit coupling brings. The real moments on uranium, and their order, may be quite different, or they may vanish.", "In our tests on UO₂, CeO₂ and CeF₃, the gap in r²SCAN+U was about 1 to 3 eV too narrow (against the measured gaps in Chen and Kaltsoyannis, J. Phys. Chem. C 126, 11426, 2022; Lukens et al., Chemical Science, 2023; and Itoh et al., Journal of Luminescence, 2009).", "With spin–orbit coupling a gap in r²SCAN+U is usually too narrow, so it needn't be nearer the real one than the gap without.", "r²SCAN+U can choose the wrong magnetic order, or give one to a crystal that really has none."], "caution": "The crystal's structure or ground state is in some doubt; see the notes after the results.", "values": {"sites": {"Cs1": {"Vzz_1e21_V_per_m2": -24.3, "asymmetry": 0.01, "isotope": "133Cs", "quadrupole_coupling_size_MHz": 2.01, "highest_NQR_line_MHz": 0.432}, "Cs2": {"Vzz_1e21_V_per_m2": -21.1, "asymmetry": 0.1, "isotope": "133Cs", "quadrupole_coupling_size_MHz": 1.75, "highest_NQR_line_MHz": 0.374}, "Sr": {"Vzz_1e21_V_per_m2": 8.98, "asymmetry": 0.07, "isotope": "87Sr", "quadrupole_coupling_size_MHz": 66.2, "highest_NQR_line_MHz": 11.0}, "U": {"Vzz_1e21_V_per_m2": null}, "O1": {"Vzz_1e21_V_per_m2": 0.65, "asymmetry": 0.14, "Vzz_axis": "towards a neighbouring U", "isotope": "17O", "quadrupole_coupling_size_MHz": 0.403, "highest_NQR_line_MHz": 0.12}, "O2": {"Vzz_1e21_V_per_m2": 0.67, "asymmetry": 0.11, "Vzz_axis": "towards a neighbouring U", "isotope": "17O", "quadrupole_coupling_size_MHz": 0.418, "highest_NQR_line_MHz": 0.125}}}, "structure": {"cell": {"a": 6.405, "b": 11.085, "c": 7.161, "beta": 107.14}, "sites": [["Cs", "2a", 0, 0, 0], ["Cs", "4g", 0, 0.3311, 0], ["Sr", "4h", 0, 0.1665, 0.5], ["U", "2d", 0, 0.5, 0.5], ["O", "4i", 0.2691, 0, 0.6748], ["O", "8j", 0.2014, 0.3558, 0.6706]], "relaxed_in": "r²SCAN+U (U = 1 eV on uranium)", "starting_structure": "a calculated one from the Alexandria database"}, "ground_state": {"method": "r²SCAN+U", "program": "dft", "energy_above_hull_meV_per_atom": 0, "magnetic_order": "ferromagnetic", "kind_of_order_is_decided_in_this_method": false}, "notes_on_the_results": {"notes": ["In 10²¹ V/m², Vzz comes out as +29.3 (asymmetry 0.08) at U. That isn't given as a value, since the f shell may be partly filled, and this calculation can't be relied on for which of its orbitals are filled.", "By Löwdin's projections, O1's p orbital along the axis of Vzz holds 1.59 electrons, and the two across it 1.64 each on average; O2's p orbital along the axis of Vzz holds 1.59 electrons, and the two across it 1.64 each on average. These counts move charge from anions to cations, so they compare only between sites with like neighbours, and to about 0.03 electron. In our tests an imbalance of under 0.2 electron followed the gradient poorly.", "The remaining notes are on the crystal's structure and ground state.", "The magnetic order is undecided, since the lowest states are too close to rank with confidence.", "The electrons with a U may settle in several states, and this is the lowest that a search found in this cell."]}, "run_times": {"this_property": ["r²SCAN+U single point with electric field gradients (12 atoms, 192 k-points, spin-polarised): 32 s on 16 vCPUs (Intel Xeon).", "r²SCAN+U single point (12 atoms, 192 k-points, spin-polarised): 58 s on 16 vCPUs (Intel Xeon).", "Together these used 24 vCPU-minutes."]}}